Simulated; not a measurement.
{"formula": "BaCu5AgP2", "space_group": "P4/mmm", "property": "Bader charges", "method": {"name": "r²SCAN, with Bader's analysis of the density", "program": "our DFT code", "known_error": "In our tests on over 100 crystals, our DFT code's and VASP's mean charges of an element differed by 0.01 e in the median, and by about 0.3 e at most, in perchlorates, where our DFT code's match a calculation with all the electrons."}, "notes": ["A Bader charge is not an oxidation state: in a salt it's usually smaller, and in an alloy it also counts how the atoms share the space.", "Our own script averages the atoms' charges, and gives any maximum of the density on a bond between two like atoms of a non-metal or metalloid to those atoms.", "Electrons between the atoms, as in an electride, count as an atom's unless the density has a maximum there."], "values": {"mean_charges_e": {"Ba": 1.36, "Cu": 0.15, "Ag": -0.22, "P": -0.95}, "mean_basin_volumes_Å3": {"Ba": 26.1, "Cu": 12.7, "Ag": 17.0, "P": 22.1}}, "structure": {"cell": {"a": 4.126, "c": 8.867}, "sites": [["Ba", "1a", 0, 0, 0], ["Cu", "1d", 0.5, 0.5, 0.5], ["Cu", "4i", 0, 0.5, 0.3185], ["Ag", "1b", 0, 0, 0.5], ["P", "2h", 0.5, 0.5, 0.2098]], "relaxed_in": "r²SCAN", "starting_structure": "a calculated one from the Materials Project"}, "ground_state": {"method": "r²SCAN", "program": "our DFT code", "energy_above_hull_meV_per_atom": 17, "magnetic_order": "none"}, "run_times": {"this_property": ["Our DFT code, r²SCAN single point with Bader charges (9 atoms, 576 k-points): 32 s on 4 vCPUs (AMD EPYC)."]}}